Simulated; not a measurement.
{"formula": "Bi2(SeO3)3", "space_group": "P2_1/c", "property": "point defect", "of": {"defect": "N on O's site", "site": ["O", "4e", 0.4892, 0.0337, 0.3003]}, "method": {"name": "HSE06 supercell at one k-point, with the atoms held where r²SCAN left them after a search in PBEsol, and corrected for its size", "program": "VASP 6.6.1, with our DFT code for the band gap and the permittivities, and pydefect 0.10.1 for the correction", "known_error": "Only two deep acceptors' levels were checked, which were 0.06 and 0.13 eV deeper than measured."}, "notes": ["Charges from +1 to −1 were calculated, in a supercell of 112 atoms whose images lie 9.5 Å apart. There, at one mean-value k-point, away from Γ, VASP relaxed ten defect structures with PBEsol, and then, with r²SCAN, the best at each charge that the defect held. A relaxation stops, often at its first step in the second functional, once it is predicted to gain under 4 meV more in the first or 8 meV in the second, and that gain is counted. One that runs out of steps may have up to 50 meV left. The size correction (after Kumagai and Oba) uses a static permittivity of 15 to 26 by axis. Of three sites it is on the one that is lowest at a charge of −1, by 0.08 and 0.41 eV in PBEsol. Its other charges were started only there, and on another site its levels may differ. Of the nine sites that O has, only three were calculated.", "Each charge's spin was chosen in PBEsol, at a k-point that splits degenerate levels, so a higher one may be the true one. Only the nearest neighbours are listed, so longer bonds may be left out.", "The remaining notes are on the crystal's structure and ground state.", "With spin–orbit coupling a gap in r²SCAN is usually too narrow, so it needn't be nearer the real one than the gap without."], "caution": "Some of these results are doubtful; see the notes after them.", "values": {"host_band_gap_eV": 4.78, "stable_charges": [1, 0, -1], "transition_levels": [{"charges": "+1/0", "above_valence_band_eV": 0.61, "below_conduction_band_eV": 4.16}, {"charges": "0/-1", "above_valence_band_eV": 1.49, "below_conduction_band_eV": 3.29}]}, "structure": {"cell": {"a": 13.543, "b": 4.735, "c": 15.402, "beta": 117.67}, "sites": [["Bi", "4e", 0.1534, 0.1377, 0.3439], ["Bi", "4e", 0.3313, 0.1332, 0.6887], ["Se", "4e", 0.0682, 0.7165, 0.1234], ["Se", "4e", 0.3293, 0.6224, 0.5185], ["Se", "4e", 0.4286, 0.5934, 0.8673], ["O", "4e", 0.0452, 0.6505, 0.7181], ["O", "4e", 0.057, 0.0506, 0.4326], ["O", "4e", 0.1567, 0.0551, 0.6827], ["O", "4e", 0.2131, 0.7039, 0.4109], ["O", "4e", 0.288, 0.6789, 0.6061], ["O", "4e", 0.2976, 0.0359, 0.293], ["O", "4e", 0.3179, 0.2377, 0.0102], ["O", "4e", 0.4127, 0.5573, 0.3395], ["O", "4e", 0.4892, 0.0337, 0.3003]], "relaxed_in": "r²SCAN", "starting_structure": "a measured one from the Crystallography Open Database"}, "ground_state": {"method": "r²SCAN", "program": "our DFT code", "energy_above_hull_meV_per_atom": 0, "magnetic_order": "none"}, "notes_on_the_results": {"notes": ["VASP then ran HSE06 on three of the defect's structures and on the perfect cell, with the atoms held. Those are the states that were stable in r²SCAN or might become so, and the hybrid hasn't tested any other charge. The valence-band top is the perfect cell's highest level, moved by r²SCAN's step from its k-point to the true top, and the gap of 4.8 eV is HSE06's by our DFT code. These values leave out spin–orbit coupling, which narrows the ground state's gap by 0.72 eV.", "As the Fermi level rises through the gap, the defect's charge goes from +1 to 0, then −1. (+1/0) lies 0.61 eV above the valence-band top and 4.16 eV below the conduction-band bottom. (0/−1) lies 1.49 eV above the valence-band top and 3.29 eV below the conduction-band bottom.", "Counting from the valence-band top, the study from r²SCAN's energies, in the same gap, has (+1/0) at 0.73 eV; (0/−1) at 1.54 eV.", "At a charge of −1, it has 1 Se at 1.73 Å and 2 Bi at 2.27 Å, where O had 1 Se at 1.70 Å. At a charge of 0, with one unpaired electron and 78% of the atoms' spin on one N, it has 1 Se at 1.79 Å, where O had 1 Se at 1.70 Å. At a charge of +1, with two unpaired electrons and 69% of the atoms' spin on one N, it has 1 Se at 1.85 Å, where O had 1 Se at 1.70 Å.", "At a charge of +1, HSE06 leaves a force of 0.8 eV/Å, net of any in the perfect cell, on an atom, so that state might gain up to some tenths of an eV by relaxing.", "In the study in r²SCAN, the last hole at a charge of +1 is bound hardly more deeply, if at all, than one that traps itself in the perfect crystal, which gains 0.66 eV with its self-interaction avoided. So it may belong or pass to the host, and that charge may not be stable. In such a compound of Bi, HSE06's gap may be too wide as well as too narrow, and the levels' depths err with it.", "The remaining notes are on the crystal's structure and ground state.", "The ground state's band edges weren't searched for again with spin–orbit coupling, so its gap with that may be too wide.", "Without spin–orbit coupling, a wide gap in r²SCAN of an oxide of Bi is typically within about 10% of the measured edge of absorption."]}, "run_times": {"this_property": ["Our DFT code, HSE06 single point with band energies (56 atoms, 8 k-points, bands at 5 k-points): 7.0 min on 32 vCPUs (AMD EPYC).", "Our DFT code, r²SCAN single point with band energies (56 atoms, 30 k-points, bands at 4 k-points): 17 s on 16 vCPUs (AMD EPYC).", "Our DFT code, r²SCAN DFPT Γ-point phonons, permittivity and Born charges with their ground state (56 atoms, 15 k-points, further k-points of its own for the field's response): 7.0 min on 16 vCPUs (AMD EPYC).", "pydefect, finite-size charge corrections, 11 runs: 2 to 4 s each on 4 vCPUs (AMD EPYC), summing to 31 s.", "Its runs, timed or not, include those on the perfect crystal, and the semilocal search for the defect's structures."]}}